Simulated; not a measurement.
{"defect": "a vacancy of O", "place": "6.2 Å from the electrode's outer plane at interface 2, in the orthorhombic Hf₀.₅Zr₀.₅O₂", "stack": "orthorhombic Hf₀.₅Zr₀.₅O₂ between TiN(111) electrodes with 5.6 more O per nm²", "series": ["A vacancy of O (3-fold in the interior), in a stack of orthorhombic Hf₀.₅Zr₀.₅O₂ between TiN(111) electrodes with 5.6 more O per nm², by its depth"], "model": "The clean cell has 374 atoms and an area of 160 Å², with sides of 15.2 and 10.5 Å. It repeats the electrode and the oxide with no vacuum, so it's a shorted capacitor with two interfaces, whose outer planes of metal are 18.1 Å apart. The electrode is 7 atomic planes of rock-salt TiN(111), ending in Ti. It's strained by +1.6% and +1.3% in the plane, to fit the oxide, which has r²SCAN's lattice. The oxide has 9 O atoms beyond its formula for each interface. Its interior is polarised across the layers, from interface 2 towards interface 1, and its planes of Hf and Zr alternate. From interface 1 to 2, its planes of 12 cations have 20, 24, 25, 24, 24, 24 and 21 O atoms before, between and after them. The oxide's first layer at interface 1 is polarised the other way, which makes a head-to-head wall about 5 Å in, with an extra O atom. The learned potential PET-MAD annealed its faces from 2200 K, with springs that kept the electrode whole and the layers from mixing. r²SCAN took the lowest of 3 such stacks, tried 14 local disturbances on it (none of the last round lowered it by over 0.06 eV), and relaxed its atoms and period. It is one model, and a real interface has many structures. The Zr atoms at the head-to-head wall can trap electrons, which then count in the charge state of a defect beside them.", "method": "Plane-wave PAW DFT, with waves that fade out about a cutoff of 510 eV and end at 561, a shifted 2×2×1 k-mesh and 0.2 eV of Gaussian smearing, extrapolated to none. The meta-GGA r²SCAN and the screened hybrid HSE06 each relaxed all the atoms, and the meta-GGA LAK is a single point on r²SCAN's structures. Each functional's last run had a search for lower electronic states, and a free spin unless a note says otherwise. A hybrid gives the oxide the widest gap of these, and is the least suited to the metal. The learned potential PET-MAD relaxed 8 starts at this site. r²SCAN relaxed 1 of the resulting forms and the unrelaxed site, and then the lowest with its ions moved as for a higher and a lower charge. HSE06 began from r²SCAN's lowest, from any near rival of another charge, from the unrelaxed site, and with those moves if a level lay near the Fermi level. Before r²SCAN's lowest form was chosen, another learned potential relaxed 64 distortions of the best so far, which gave no new form to try. The lattice is the clean stack's. Every formation energy includes r²SCAN's step to a 4×4×1 mesh, which is −0.00 eV. The oxide's band edges are its bulk's in the same functional, lined up by the potential at its inner atoms. The cell is neutral, so any charge on the defect comes from the electrodes, whose Fermi level sets it. Every value is for this cell's 6.3 × 10¹³ defects per cm², with no correction to a lone defect. Inside the oxide that density favours smaller charges, lowers a positive defect's levels and raises a negative one's. No value has vibrations or temperature.", "known_errors": "Against 10 measured barriers for electrons, in stacks with stoichiometric interfaces, HSE06 was 1.34 eV off on average (42% of their size), mostly too low. That failed our check, as it did no better between like cases than predicting no change. Against 8 measured barriers for electrons, in stacks with oxidised interfaces, HSE06 was 0.80 eV off on average (25% of their size), mostly too low. That failed our check, as it did no better between like cases than predicting no change. A defect's shift of the barrier had the measured sign in 9 of 9 cases in HSE06, as a median over sites, though 7 of those medians were under 0.1 eV. No formation energy or size of a shift was checked. Where this model's barriers differ from a real gate's, a defect inside the oxide can take another charge there, and its energy differs by about its charge times that. In r²SCAN, doubling the cell's area (at one k-point) lowered the formation energies of charged defects inside the oxide by 0.07 to 0.21 eV in HfO₂ (four cases, averaging 3.5% of their mean size) and by 0.4 to 0.5 eV in SiO₂ (three, 23%). It moved two in amorphous Al₂O₃ by −0.1 and +0.7 eV, the second of which had rebuilt the small cell's glass, and two at an interface by up to 0.06 eV. A harder search, from other random starts, agreed within 0.02 eV in 22 of 23 sampled cases, and lowered one O vacancy in a glass by 1.4 eV (23%). Both used only PET-MAD. Further starts from another learned potential lowered 5 of 50 cases by over 0.1 eV, by a median of 0.4 eV (19%) and up to 4.8, and the method says whether this case had those. No search annealed, so a lower form can still be missed, above all in a glass.", "notes": ["In LAK and r²SCAN the oxide's inner atoms hold a little charge at the Fermi level, in the tails of the electrode's states or in states of their own.", "The clean oxide has filled states of its own in its gap, 1.1 eV under the Fermi level in r²SCAN.", "With a free spin HSE06 makes a false magnet of this electrode (0.19 μB on its average atom), which its values here include."], "conventions": "A formation energy exchanges atoms with O₂ molecules. Edges and peaks count from the Fermi level, and the near atoms' places from the defect, with z rising through the oxide from interface 1 to 2. The barrier runs from the Fermi level to the oxide's conduction edge, and HSE06's is for its own relaxed stack. The bands' shift fades towards a far electrode because the two are shorted. A peak is one in the density of Kohn–Sham states on the oxide's atoms near the defect, between −5 and +2.8 eV, and isn't a charge transition level. An orbital of both spins that lay wholly on those atoms would count as two states. The defect's charge state counts from the clean site, and is inferred from the count of electrons, the spin and the electrode's gain of Bader electrons, where those agree. Other charge states are given if they were found within 0.7 eV in r²SCAN, or 0.35 in HSE06. The electrode's gain is a tenth to four fifths of the charge, since the oxide's polarisation offsets part of it, and its outer layer can take part. The energy of moving this site's O atom elsewhere is the vacancy's formation energy plus that of the O in its new place, in a separate cell with r²SCAN's structure, so the two don't interact. A negative scavenging energy means that the electrode's interior would take it. An O that is added at the interface often takes another's site and pushes that one along it or into the oxide, so its energy depends on this model's structure.", "the_site_in_the_clean_stack_in_r²SCAN": [{"atom": "O287", "bonds_angstrom": ["Hf 2.05", "Zr 2.10", "Hf 2.16"], "bader_charge": -1.35}], "formation_energy_eV": {"HSE06": 6.37, "LAK": 6.53, "r²SCAN": 6.63}, "inferred_charge_state": {"HSE06": "0", "LAK": "0", "r²SCAN": "0"}, "scavenging_energies_eV": {"between the electrode's inner atoms": {"HSE06": 7.46, "LAK": 8.0, "r²SCAN": 7.76}, "in a vacancy of N that the electrode already has": {"HSE06": 1.93, "LAK": 1.69, "r²SCAN": 1.69}}, "moving_its_O_to_the_nearer_interface_eV": {"HSE06": 2.53, "LAK": 2.8, "r²SCAN": 2.8}, "electron_barrier_of_the_clean_interface_eV": {"HSE06": 1.03, "LAK": 0.74, "r²SCAN": 0.75}, "agreement_of_the_functionals": {"formation_energy": "the same sign in all, with a spread of 0.26 eV, or 4% of its mean size"}, "relaxed_structure": {"HSE06": {"bonds_angstrom": {"Hf298": {"O321": 2.05, "O313": 2.07, "O273": 2.09, "O286": 2.18, "O278": 2.22, "O309": 2.31}, "Zr263": {"O249": 2.03, "O275": 2.11, "O252": 2.14, "O245": 2.17, "O282": 2.26, "O240": 2.41}, "Hf300": {"O288": 2.01, "O324": 2.01, "O282": 2.08, "O314": 2.16, "O277": 2.27, "O317": 2.34}}, "distances_across_the_vacancy_angstrom": {"Zr263–Hf300": {"now": 3.47, "clean": 3.45}, "Hf298–Zr263": {"now": 3.59, "clean": 3.67}, "Hf298–Hf300": {"now": 3.77, "clean": 3.78}}, "largest_move_of_a_host_atom_angstrom": {"within 5 Å": 0.1, "beyond": 0.03}, "near_atoms_angstrom": {"Hf298": [-1.67, -0.86, 0.72], "Zr263": [0.99, -0.6, -1.67], "Hf300": [1.0, 1.8, 0.83], "O282": [2.29, 0.74, -0.41], "O286": [-0.55, -2.55, -0.08], "O324": [-0.11, 1.14, 2.38], "O288": [-0.59, 2.66, -0.04], "O252": [0.02, 1.1, -2.53], "O278": [-2.67, 0.69, -0.53], "O275": [2.07, -1.88, -0.39], "O321": [-0.61, -1.53, 2.34], "O249": [-0.61, -1.51, -2.54], "Zr264": [-1.61, 2.0, -1.75], "O317": [2.37, 0.49, 2.21], "O313": [-2.72, 0.42, 1.97], "Zr335": [0.75, -0.44, 3.39], "O273": [-3.0, -1.93, -0.5], "O245": [2.4, 0.38, -2.99], "O277": [2.08, 3.39, -0.38], "O309": [-2.99, -2.2, 2.07], "O314": [2.0, 3.1, 2.24], "O240": [2.09, -2.28, -3.02]}}, "r²SCAN": {"bonds_angstrom": {"Hf298": {"O321": 2.05, "O313": 2.07, "O273": 2.09, "O286": 2.18, "O278": 2.22, "O309": 2.35}, "Zr263": {"O249": 2.04, "O275": 2.12, "O252": 2.15, "O245": 2.18, "O282": 2.26, "O240": 2.38}, "Hf300": {"O288": 2.0, "O324": 2.01, "O282": 2.07, "O314": 2.14, "O277": 2.26, "O317": 2.36}}, "distances_across_the_vacancy_angstrom": {"Zr263–Hf300": {"now": 3.47, "clean": 3.45}, "Hf298–Zr263": {"now": 3.57, "clean": 3.66}, "Hf298–Hf300": {"now": 3.77, "clean": 3.78}}, "largest_move_of_a_host_atom_angstrom": {"within 5 Å": 0.11, "beyond": 0.03}}}, "electrons": {"HSE06": {"oxide_edges_nearest_the_defect_in_the_clean_stack_eV": {"valence": -4.7, "conduction": 0.87}, "those_edges_as_the_layer_of_defects_shifts_them_eV": {"valence": -4.69, "conduction": 0.87}, "peaks_that_it_adds_in_that_gap": [{"eV": -1.28, "state": "filled", "states_on_the_near_atoms": 1.8, "mostly_on": ["Zr263", "Hf298", "Hf300"]}], "bader_electrons_gained_by_the_electrode": 0.0, "bader_charges": {"Hf298": 2.38, "Zr263": 2.15, "Hf300": 2.58}, "their_changes_from_the_clean_stack": {"Hf298": -0.4, "Zr263": -0.6, "Hf300": -0.2}, "spin_on_the_near_atoms_muB": 0.01, "shift_of_the_oxide's_bands_eV_by_distance_from_that_interface": {"4 Å": 0.0, "7 Å": 0.01, "10 Å": 0.02, "12 Å": 0.02, "15 Å": 0.01}}, "LAK": {"oxide_edges_nearest_the_defect_in_the_clean_stack_eV": {"valence": -4.02, "conduction": 0.56}, "those_edges_as_the_layer_of_defects_shifts_them_eV": {"valence": -4.02, "conduction": 0.56}, "peaks_that_it_adds_in_that_gap": [{"eV": -1.08, "state": "filled", "states_on_the_near_atoms": 1.8, "mostly_on": ["Zr263", "Hf298", "Hf300"]}], "bader_electrons_gained_by_the_electrode": 0.01, "bader_charges": {"Hf298": 2.33, "Zr263": 2.14, "Hf300": 2.6}, "their_changes_from_the_clean_stack": {"Hf298": -0.45, "Zr263": -0.59, "Hf300": -0.18}, "spin_on_the_near_atoms_muB": 0.0, "shift_of_the_oxide's_bands_eV_by_distance_from_that_interface": {"4 Å": -0.01, "7 Å": 0.0, "10 Å": 0.02, "12 Å": 0.02, "15 Å": 0.01}}, "r²SCAN": {"oxide_edges_nearest_the_defect_in_the_clean_stack_eV": {"valence": -3.88, "conduction": 0.57}, "those_edges_as_the_layer_of_defects_shifts_them_eV": {"valence": -3.88, "conduction": 0.57}, "peaks_that_it_adds_in_that_gap": [{"eV": -0.93, "state": "filled", "states_on_the_near_atoms": 1.8, "mostly_on": ["Zr263", "Hf298", "Hf300"]}], "bader_electrons_gained_by_the_electrode": 0.01, "bader_charges": {"Hf298": 2.3, "Zr263": 2.16, "Hf300": 2.53}, "their_changes_from_the_clean_stack": {"Hf298": -0.43, "Zr263": -0.54, "Hf300": -0.2}, "spin_on_the_near_atoms_muB": 0.0, "shift_of_the_oxide's_bands_eV_by_distance_from_that_interface": {"4 Å": -0.01, "7 Å": 0.0, "10 Å": 0.02, "12 Å": 0.02, "15 Å": 0.01}}}, "run_times": ["search of the defect's forms with the learned potential PET-MAD, 5 runs (373 to 375 atoms): 249 to 736 s each on 16 vCPUs (AMD EPYC, Intel Xeon).", "relaxation with r²SCAN, 17 runs (373 to 375 atoms): 123 to 2,789 s each on 32 vCPUs (AMD EPYC, Intel Xeon).", "single point with r²SCAN, 12 runs (373 to 375 atoms): 486 to 1,711 s each on 32 vCPUs (AMD EPYC, Intel Xeon).", "relaxations with a learned potential, and not DFT, 5 runs (373 to 375 atoms): 10 to 15 s each on one shared H100.", "single point with HSE06, 6 runs (373 to 375 atoms): 131 to 2,319 s each on one H200.", "relaxation with HSE06, 4 runs (373 to 374 atoms): 186 to 435 s each on one H200.", "single point with LAK, 6 runs (373 to 375 atoms): 1,000 to 2,050 s each on 32 vCPUs (AMD EPYC).", "survey of an interstitial's places with the learned potential PET-MAD, 2 runs (375 atoms): 207 to 281 s each on 16 vCPUs (AMD EPYC, Intel Xeon).", "single point with PBEsol, 5 runs (373 to 375 atoms): 508 to 1,277 s each on 32 vCPUs (AMD EPYC).", "single point with HSE06, 2 runs (373 to 374 atoms): 145 to 151 s each on one H100."]}